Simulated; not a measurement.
{"formula": "LaBiO2Se", "space_group": "P2_1/m", "property": "refractive index and optical absorption", "method": {"name": "r²SCAN by independent particles, moved to HSE06's gap, without excitons, local fields, phonons or spin–orbit coupling", "program": "dft", "known_error": "In our tests on 54 crystals with direct gaps over 1.2 eV, it missed the refractive index measured below the gap by 3% on average, while Abbe numbers were about a quarter too high, and absorption near the edge was often only half the measured."}, "notes": ["If p, d or f levels of Bi form a band edge, spin–orbit coupling mixes them, which can brighten a weak or forbidden transition, though not one that parity forbids, and can shrink the spread between polarisations. r²SCAN misplaces the f levels of La, so the transitions from or to them are unreliable.", "The onsets share the error of HSE06's gap. In our tests on 56 compounds of Tl, Pb or Bi, HSE06 without spin–orbit coupling missed the measured gap by 0.5 eV on average, and was usually too wide.", "Coordinates of k are in the reciprocal axes of the conventional cell.", "The remaining notes are on the crystal's structure and ground state.", "Without spin–orbit coupling, the gap in r²SCAN of a compound of Pb, Bi or Po can be far wider than the real one, as it is in PbTe and Bi₂Te₃.", "With spin–orbit coupling a gap in r²SCAN is usually too narrow, so it needn't be nearer the real one than the gap without."], "caution": "Some of these results are doubtful; see the notes after them.", "values": {"refractive_index_at_long_wavelengths": 2.51, "electronic_permittivity": 6.32, "refractive_index_at_589_nm": 2.68, "refractive_index_at_589_nm_by_polarisation": {"along b": 2.64, "along a": 2.65, "perpendicular to the ab plane": 2.76}, "birefringence_at_long_wavelengths": 0.104, "birefringence_at_589_nm": 0.117, "abbe_number": 12, "onset_of_direct_absorption_at_1_per_μm_eV": 3.51, "onset_above_band_gap_eV": 0.41, "onset_of_direct_absorption_at_10_per_μm_eV": 3.74, "direct_absorption_at_589_nm_per_μm": 0, "efficiency_of_an_ideal_solar_cell_0.5_μm_thick_by_direct_absorption_percent": 1.1}, "structure": {"cell": {"a": 6.844, "b": 4.105, "c": 7.88, "beta": 106.61}, "sites": [["La", "2e", 0.1889, 0.25, 0.4151], ["Bi", "2e", 0.1869, 0.25, 0.9308], ["O", "2e", 0.0071, 0.25, 0.6341], ["O", "2e", 0.9786, 0.25, 0.1107], ["Se", "2e", 0.5573, 0.25, 0.753]], "relaxed_in": "r²SCAN", "starting_structure": "a calculated one from the Alexandria database"}, "ground_state": {"method": "r²SCAN", "program": "dft", "energy_above_hull_meV_per_atom": 48, "magnetic_order": "none"}, "notes_on_the_results": {"notes": ["Every transition is moved up by 0.49 eV, which makes the least direct gap 3.37 eV, as in HSE06. The band gap in HSE06 is 3.09 eV, and without phonons nothing is absorbed between the two.", "The transition across r²SCAN's least direct gap, at the zone-boundary point k = (0, 0, 0.5), is forbidden or nearly so: its Kane energy 2|p|²/m is under 0.01 eV. The first transition at that point whose mean Kane energy is 1 eV or more lies 0.10 eV higher.", "Some polarisation reaches 1 per μm at 3.47 eV, and at 3.62 eV all of them do, a spread of 0.15 eV. The first polarisation lies along b and the last at 29° from a, 90° apart.", "Up to 10 eV, the mean ε₂, smoothed by 0.1 eV, has peaks of 13 at 4.5 eV and 5.5 at 7.8 eV.", "Sunlight (AM1.5G) offers 1.4 mA/cm² above the band gap of 3.09 eV, of which a film 500 nm thick on a mirror, with no reflection at its front, absorbs 0.4 by direct transitions. With only the radiative loss of a perfect absorber with that gap, a film's efficiency would be 1.1%.", "Spin–orbit coupling, which is left out, narrows the least direct gap by 0.55 eV, and may move the onsets by as much. A solar cell's efficiency could be far from this one.", "The remaining notes are on the crystal's structure and ground state.", "The crystal lies 48 meV per atom above another structure of this formula, one from our own calculations in space group Cmcm."]}, "run_times": {"this_property": ["HSE06 single point with band energies (10 atoms, 50 k-points, bands at 13 k-points): 22 s on 16 vCPUs (AMD EPYC).", "r²SCAN single point with independent-particle optics (10 atoms, 80 k-points, 119 bands, k·p interpolation between the k-points): 64 s on 4 vCPUs (AMD EPYC).", "r²SCAN single point with independent-particle optics (10 atoms, 80 k-points, 1 k-point for the optics, 44 empty bands): 20 s on 4 vCPUs (AMD EPYC).", "Together these used 11 vCPU-minutes."]}}